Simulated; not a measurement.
{"material": "In₂Se₃-tet on PtSTe", "family": "stacked monolayers of unlike semiconductors", "design": {"first": "PtSTe", "second": "In2Se3-tet"}, "what": "The band offsets of one monolayer on another. The barrier for an electron is the second sheet's conduction edge less the first's, and for a hole the first's valence edge less the second's. Where a sheet's two faces are of different elements, the one named last faces the other sheet. A polar sheet's free structure may be given either way up. No sheet's stability was tested. Structures are Cartesian, in Å.", "method": "Each free sheet is relaxed in r²SCAN+rVV10 within its structure type, after a rough relaxation in PBEsol. Its band edges against the vacuum are HSE06's, with r²SCAN's shift by spin–orbit coupling. A slightly strained common cell, relaxed in r²SCAN+rVV10, adds the dipole that joining makes. It stands for a twisted or incommensurate stack, on which the spacing and binding depend. The sheets' mixing of states and screening of each other are left out, as are excitons, and an alloy is one ordered cell. All is in VASP, without spin polarisation.", "check_against_measurements": {"summary": "No barrier for electrons was scored against a measurement in this family. Five between dichalcogenides of Mo, W or Pt were missed by 0.07 eV on average (Baranowski 2017, Li 2021, Catanzaro 2023, Zhao 2024, Zhang 2025). The one that was found for another sheet, from MoS₂ into BN, is converted from two measurements for holes that disagree (Xing 2020, Huberich 2026), and the calculation is 1.3 eV under their mean. The barrier for holes failed its check, mostly through doubtful measurements that it missed by up to 2.8 eV, as from WSe₂ into SnS₂ (Zribi 2019). It was 0.4 to 0.5 eV too small into BN from three dichalcogenides (Ulstrup 2019, Sushko 2020, Magorrian 2022), and 0.4 too large from MoSe₂ into PbI₂ (Xiao 2020). From WS₂ into GaS it is 0.97 eV, against 0.58 for stoichiometric GaS and 0.92 for a sulphur-poor film (Lu 2021). The least change below is a guess from those misses. No binding energy was checked.", "properties": {"barrier for electrons": {"bar": "unchecked", "least_change_taken_as_resolved": "0.6 eV"}}, "failed": {"barrier for holes": "an error in a change of 1.12 eV, against a bar of 0.35 and 1.07 for predicting no change, mostly through three doubtful measurements among nine"}}, "caution": "Some of these results are doubtful; see the notes after them.", "first": {"name": "PtSTe", "formula": "PtTeS", "structure_type": "octahedra, like CdI₂", "edges_against_the_facing_vacuum_eV": {"r2SCAN": {"valence": -4.989, "conduction": -3.911}, "HSE06": {"valence": -5.158, "conduction": -3.717}, "HSE06_with_spin_orbit_shift": {"valence": -4.976, "conduction": -3.746}}, "edges_in_this_cell's_zone": ["Γ", "K"], "gap_eV": 1.23, "least_direct_gap_eV": 1.786, "vacuum_rise_from_far_to_facing_side_eV": -1.621, "before_relaxing": {"symbols": ["S", "Pt", "Te"], "cell": [[3.4463, 0.0, 0.0], [-1.72315, 2.984583, 0.0], [0.0, 0.0, 17.243592]], "positions": [[-0.0, 1.989722, 7.0], [0.0, 0.0, 8.359818], [1.72315, 0.994861, 10.243592]]}, "relaxed": {"symbols": ["S", "Pt", "Te"], "cell": [[3.755893, 0.0, 0.0], [-1.877947, 3.252699, 0.0], [0.0, 0.0, 16.6527]], "positions": [[-0.0, 2.168466, 7.0], [-0.0, 0.0, 8.208981], [1.877947, 1.084233, 9.6527]]}}, "second": {"name": "In2Se3-tet", "formula": "In2Se3", "structure_type": "the polar α form, whose octahedral In is nearer the other sheet for oct, and whose tetrahedral In for tet", "edges_against_the_facing_vacuum_eV": {"r2SCAN": {"valence": -5.31, "conduction": -4.104}, "HSE06": {"valence": -5.556, "conduction": -3.999}, "HSE06_with_spin_orbit_shift": {"valence": -5.501, "conduction": -3.997}}, "edges_in_this_cell's_zone": ["Γ", "Γ"], "gap_eV": 1.504, "least_direct_gap_eV": 1.504, "vacuum_rise_from_far_to_facing_side_eV": -1.433, "before_relaxing": {"symbols": ["Se", "In", "Se", "In", "Se"], "cell": [[4.0348, 0.0, 0.0], [-2.0174, 3.494239, 0.0], [0.0, 0.0, 20.217328]], "positions": [[0.0, 0.0, 7.0], [0.0, 2.329493, 8.199109], [0.0, 2.329493, 10.819109], [2.0174, 1.164746, 12.018218], [0.0, 0.0, 13.217328]]}, "relaxed": {"symbols": ["Se", "In", "Se", "In", "Se"], "cell": [[4.032916, 0.0, 0.0], [-2.016458, 3.492607, 0.0], [0.0, 0.0, 20.744168]], "positions": [[0.0, 0.0, 7.0], [-0.0, 2.328405, 8.237844], [-0.0, 2.328405, 10.748834], [2.016458, 1.164202, 12.42927], [0.0, 0.0, 13.744168]]}}, "alignment": "type II, with electrons in In₂Se₃-tet and holes in PtSTe, 1.01 eV apart", "barriers_from_first_into_second_eV": {"electron": -0.223, "hole": 0.498}, "stack": {"principal_strains": [[0.0159, 0.0159], [-0.0152, -0.0152]], "spacing_A": 3.692, "rigid_binding_meV_per_A2": 13.33, "rise_of_second_sheet_by_the_dipole_eV": 0.028, "before_relaxing": {"symbols": ["S", "Pt", "Te", "S", "Pt", "Te", "S", "Pt", "Te", "S", "Pt", "Te", "S", "Pt", "Te", "S", "Pt", "Te", "S", "Pt", "Te", "S", "Pt", "Te", "S", "Pt", "Te", "S", "Pt", "Te", "S", "Pt", "Te", "S", "Pt", "Te", "S", "Pt", "Te", "Se", "In", "Se", "In", "Se", "Se", "In", "Se", "In", "Se", "Se", "In", "Se", "In", "Se", "Se", "In", "Se", "In", "Se", "Se", "In", "Se", "In", "Se", "Se", "In", "Se", "In", "Se", "Se", "In", "Se", "In", "Se", "Se", "In", "Se", "In", "Se", "Se", "In", "Se", "In", "Se", "Se", "In", "Se", "In", "Se", "Se", "In", "Se", "In", "Se", "Se", "In", "Se", "In", "Se"], "cell": [[13.757916, 0.0, 0.0], [-6.878957, 11.914703, 0.0], [0.0, 0.0, 26.825868]], "positions": [[-1.587451, 9.470661, 7.0], [-3.174903, 10.998187, 8.208981], [-3.704054, 8.85965, 9.6527], [2.116603, 8.554145, 7.0], [0.529151, 10.081672, 8.208981], [-0.0, 7.943135, 9.6527], [5.820657, 7.63763, 7.0], [4.233205, 9.165156, 8.208981], [3.704054, 7.026619, 9.6527], [9.524711, 6.721114, 7.0], [7.937259, 8.24864, 8.208981], [7.408108, 6.110104, 9.6527], [-0.529151, 5.804599, 7.0], [-2.116602, 7.332125, 8.208981], [-2.645753, 5.193588, 9.6527], [3.174904, 4.888083, 7.0], [1.587452, 6.415609, 8.208981], [1.058301, 4.277072, 9.6527], [6.878958, 3.971567, 7.0], [5.291506, 5.499094, 8.208981], [4.762355, 3.360557, 9.6527], [10.583012, 3.055052, 7.0], [8.99556, 4.582578, 8.208981], [8.466409, 2.444041, 9.6527], [0.52915, 2.138536, 7.0], [-1.058301, 3.666062, 8.208981], [12.170463, 1.527526, 9.6527], [4.233205, 1.222021, 7.0], [2.645753, 2.749547, 8.208981], [2.116602, 0.61101, 9.6527], [7.937259, 0.305505, 7.0], [6.349807, 1.833031, 8.208981], [-1.058301, 11.609197, 9.6527], [4.762356, 11.303692, 7.0], [10.053861, 0.916516, 8.208981], [2.645753, 10.692682, 9.6527], [-5.291506, 10.387177, 7.0], [0.0, 0.0, 8.208981], [6.349807, 9.776166, 9.6527], [3.749479, 10.098919, 13.0817], [4.895972, 8.113135, 14.319544], [4.895972, 8.113135, 16.830534], [2.602986, 8.113136, 18.51097], [3.749479, 10.098919, 19.825868], [7.188958, 8.113135, 13.0817], [8.335451, 6.127351, 14.319544], [8.335451, 6.127351, 16.830534], [6.042465, 6.127352, 18.51097], [7.188958, 8.113135, 19.825868], [-3.129478, 10.098919, 13.0817], [-1.982985, 8.113135, 14.319544], [-1.982985, 8.113135, 16.830534], [-4.275972, 8.113136, 18.51097], [-3.129478, 10.098919, 19.825868], [0.31, 8.113135, 13.0817], [1.456493, 6.127351, 14.319544], [1.456493, 6.127351, 16.830534], [-0.836493, 6.127352, 18.51097], [0.31, 8.113135, 19.825868], [3.749479, 6.127351, 13.0817], [4.895972, 4.141567, 14.319544], [4.895972, 4.141567, 16.830534], [2.602986, 4.141568, 18.51097], [3.749479, 6.127351, 19.825868], [7.188958, 4.141568, 13.0817], [8.335451, 2.155784, 14.319544], [8.335451, 2.155784, 16.830534], [6.042465, 2.155784, 18.51097], [7.188958, 4.141568, 19.825868], [10.628437, 2.155784, 13.0817], [11.77493, 0.17, 14.319544], [11.77493, 0.17, 16.830534], [9.481944, 0.17, 18.51097], [10.628437, 2.155784, 19.825868], [-3.129479, 6.127351, 13.0817], [-1.982986, 4.141567, 14.319544], [-1.982986, 4.141567, 16.830534], [9.481944, 4.141568, 18.51097], [-3.129479, 6.127351, 19.825868], [0.31, 4.141568, 13.0817], [1.456493, 2.155784, 14.319544], [1.456493, 2.155784, 16.830534], [-0.836493, 2.155784, 18.51097], [0.31, 4.141568, 19.825868], [3.749479, 2.155784, 13.0817], [4.895972, 0.17, 14.319544], [4.895972, 0.17, 16.830534], [2.602986, 0.17, 18.51097], [3.749479, 2.155784, 19.825868], [7.188958, 0.17, 13.0817], [1.456494, 10.098919, 14.319544], [1.456494, 10.098919, 16.830534], [-0.836493, 10.098919, 18.51097], [7.188958, 0.17, 19.825868], [0.31, 0.17, 13.0817], [-5.422464, 10.098919, 14.319544], [-5.422464, 10.098919, 16.830534], [6.042465, 10.098919, 18.51097], [0.31, 0.17, 19.825868]]}, "relaxed": {"symbols": ["S", "Pt", "Te", "S", "Pt", "Te", "S", "Pt", "Te", "S", "Pt", "Te", "S", "Pt", "Te", "S", "Pt", "Te", "S", "Pt", "Te", "S", "Pt", "Te", "S", "Pt", "Te", "S", "Pt", "Te", "S", "Pt", "Te", "S", "Pt", "Te", "S", "Pt", "Te", "Se", "In", "Se", "In", "Se", "Se", "In", "Se", "In", "Se", "Se", "In", "Se", "In", "Se", "Se", "In", "Se", "In", "Se", "Se", "In", "Se", "In", "Se", "Se", "In", "Se", "In", "Se", "Se", "In", "Se", "In", "Se", "Se", "In", "Se", "In", "Se", "Se", "In", "Se", "In", "Se", "Se", "In", "Se", "In", "Se", "Se", "In", "Se", "In", "Se", "Se", "In", "Se", "In", "Se"], "cell": [[13.757916, 0.0, 0.0], [-6.878957, 11.914703, 0.0], [0.0, 0.0, 27.106291]], "positions": [[-1.590596, 9.471225, 7.00303], [-3.176358, 10.995169, 8.188318], [-3.708082, 8.852117, 9.590142], [2.118554, 8.559219, 7.000755], [0.526875, 10.085561, 8.181847], [-0.003706, 7.940863, 9.568431], [5.819169, 7.641655, 7.00465], [4.233798, 9.172107, 8.183821], [3.704432, 7.037021, 9.579519], [9.516419, 6.718696, 7.003942], [7.933898, 8.248274, 8.188624], [7.409239, 6.111975, 9.596512], [-0.530661, 5.802066, 7.0], [-2.121038, 7.328128, 8.179307], [-2.640364, 5.185636, 9.583484], [3.181666, 4.884995, 7.001766], [1.591079, 6.416776, 8.175285], [1.068837, 4.278102, 9.575994], [6.87916, 3.970743, 7.010159], [5.293713, 5.49996, 8.188051], [4.766058, 3.365456, 9.594153], [10.584651, 3.055465, 7.006394], [8.994024, 4.580235, 8.190129], [8.467034, 2.442579, 9.599575], [0.53742, 2.133972, 7.003642], [-1.054014, 3.662974, 8.182808], [12.178096, 1.525625, 9.593615], [4.237352, 1.216718, 7.00663], [2.652755, 2.746747, 8.18513], [2.119774, 0.609291, 9.595597], [7.939369, 0.310404, 7.006727], [6.35101, 1.833208, 8.191967], [-1.064944, 11.60635, 9.592144], [4.765372, 11.31193, 7.005239], [10.055488, 0.920179, 8.189994], [2.639975, 10.696949, 9.587704], [-5.293175, 10.384538, 7.005369], [0.003926, 0.000265, 8.18731], [6.348878, 9.780906, 9.596079], [3.755246, 10.092244, 13.280196], [4.898739, 8.111238, 14.560033], [4.897636, 8.11073, 17.065014], [2.602544, 8.113383, 18.770572], [3.749727, 10.099156, 20.10547], [7.190658, 8.11161, 13.271069], [8.329678, 6.127004, 14.559102], [8.334254, 6.126181, 17.064763], [6.04316, 6.127031, 18.768795], [7.188921, 8.113612, 20.10507], [-3.126332, 10.107124, 13.276683], [-1.989229, 8.117388, 14.564922], [-1.983311, 8.114912, 17.068622], [-4.275464, 8.112765, 18.768953], [-3.130748, 10.099683, 20.10531], [0.314311, 8.115066, 13.302052], [1.456178, 6.123235, 14.568313], [1.456323, 6.125722, 17.071671], [-0.836989, 6.127357, 18.770409], [0.309431, 8.113454, 20.106291], [3.748752, 6.117385, 13.289464], [4.897135, 4.135208, 14.561311], [4.897185, 4.138526, 17.066102], [2.603184, 4.142657, 18.769557], [3.750029, 6.127596, 20.105985], [7.187037, 4.140574, 13.272884], [8.334416, 2.156761, 14.559454], [8.33541, 2.156354, 17.064763], [6.042477, 2.156923, 18.768389], [7.189013, 4.141942, 20.10603], [10.623352, 2.157482, 13.274605], [11.774816, 0.170354, 14.556241], [11.77476, 0.170206, 17.062499], [9.481119, 0.170895, 18.768803], [10.627762, 2.15513, 20.105781], [-3.133354, 6.135569, 13.285854], [-1.991195, 4.140508, 14.56368], [-1.986749, 4.141553, 17.068242], [9.481916, 4.141432, 18.768667], [-3.130059, 6.127347, 20.105926], [0.298316, 4.140411, 13.293194], [1.454613, 2.149595, 14.558796], [1.456007, 2.154451, 17.064145], [-0.837377, 2.156369, 18.76955], [0.309508, 4.141102, 20.106], [3.745083, 2.153973, 13.275253], [4.896339, 0.170658, 14.558666], [4.897862, 0.170981, 17.064272], [2.602905, 0.171399, 18.768549], [3.748656, 2.155806, 20.105634], [7.194024, 0.17229, 13.277946], [1.460447, 10.10453, 14.564201], [1.458839, 10.100516, 17.068981], [-0.837158, 10.099848, 18.769901], [7.188254, 0.170372, 20.106124], [0.30566, 0.169684, 13.268355], [-5.424703, 10.099556, 14.554229], [-5.421803, 10.099034, 17.060997], [6.042203, 10.09938, 18.768529], [0.30966, 0.169582, 20.104649]]}}, "notes_on_the_results": {"warnings": ["One barrier is too near zero for this method to settle the type of alignment."]}, "run_times": ["r²SCAN+rVV10 relaxation of a free sheet in VASP, on 8×8 k-points, 2 runs (3 to 5 atoms): 341 to 721 s each on 16 vCPUs (AMD EPYC, Intel Xeon).", "r²SCAN and HSE06 bands of a free sheet in VASP, on 12×12 k-points, 2 runs (3 to 5 atoms): 122 to 525 s each on 16 vCPUs (AMD EPYC, Intel Xeon).", "r²SCAN bands of a free sheet with spin–orbit coupling in VASP, on 24×24 k-points, 2 runs (3 to 5 atoms): 206 to 746 s each on 16 vCPUs (AMD EPYC, Intel Xeon).", "r²SCAN+rVV10 search for the stack's spacing in VASP, on 2×2 k-points (99 atoms): 1,976 s on 60 vCPUs (AMD EPYC).", "r²SCAN+rVV10 relaxation of the stack in VASP, on 2×2 k-points (99 atoms): 3,212 s on 60 vCPUs (AMD EPYC).", "r²SCAN+rVV10 energy and dipole of the stack in VASP, on 2×2 k-points (99 atoms): 1,697 s on 60 vCPUs (AMD EPYC).", "r²SCAN+rVV10 energy and dipole of the stack's lower sheet in VASP, on 2×2 k-points (39 atoms): 456 s on 60 vCPUs (AMD EPYC).", "r²SCAN+rVV10 energy and dipole of the stack's upper sheet in VASP, on 2×2 k-points (60 atoms): 750 s on 60 vCPUs (AMD EPYC)."]}